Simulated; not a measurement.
{"formula": "Sc4Ni2RuIn", "space_group": "R-3m", "property": "electric field gradients and quadrupole couplings", "method": {"name": "r²SCAN", "program": "our DFT code", "known_error": "In our tests on 74 crystals, none a known magnet or with a U, 83 quadrupole couplings lay typically 10% from the measured ones, but small ones can be far off, and in four salts with nearly degenerate d orbitals Fe's Mössbauer splittings were mostly 1.6 to 3 times too large."}, "notes": ["The gradients are for atoms at rest. Vzz is the tensor's principal value of largest size. A coupling is the size of eQVzz/h, for the isotope's tabulated quadrupole moment Q (Stone, IAEA, INDC(NDS)-0833, 2021). A site's number counts its element's sites in the structure's order.", "Spin–orbit coupling is left out, which can move the gradients at and beside In. In our tests it moved some heavy elements' by next to nothing, and Bi's in Bi₂Se₃ by over half.", "The gradient at Ni is less sure than the known error says. In our repeats of gradients over 0.3 × 10²¹ V/m² that passed our other checks, our DFT code's and VASP's sizes differed by over a quarter at 17 of 48 sites of Ni and 12 of 44 of Ir, against 4% of all others.", "The gradients are those of the magnetic state, whose order, uneven filling of the orbitals or slight distortion can give a site a gradient or an asymmetry that the structure's symmetry forbids. Where it makes a site's atoms differ, the largest is given. An NQR line leaves out the hyperfine field of that order, which would split it."], "caution": "Some of these results are doubtful; see the notes after them.", "values": {"sites": {"Sc1": {"Vzz_1e21_V_per_m2": -0.73, "asymmetry": 0.0, "isotope": "45Sc", "quadrupole_coupling_size_MHz": 3.89, "highest_NQR_line_MHz": 0.834}, "Sc2": {"Vzz_1e21_V_per_m2": 0.95, "asymmetry": 0.0, "isotope": "45Sc", "quadrupole_coupling_size_MHz": 5.03, "highest_NQR_line_MHz": 1.08}, "Ni": {"Vzz_1e21_V_per_m2": -0.63, "asymmetry": 0.0, "isotope": "61Ni", "quadrupole_coupling_size_MHz": 2.47, "highest_NQR_line_MHz": 1.23}, "Ru": {"Vzz_1e21_V_per_m2": 4.4, "asymmetry": 0.0, "isotope": "101Ru", "quadrupole_coupling_size_MHz": 48.9, "highest_NQR_line_MHz": 14.7}, "In": {"Vzz_1e21_V_per_m2": -1.58, "asymmetry": 0.0, "Vzz_axis": "along c (towards a neighbouring Sc)", "isotope": "115In", "quadrupole_coupling_size_MHz": 29.6, "highest_NQR_line_MHz": 4.93}}}, "structure": {"cell": {"a": 4.615, "c": 22.898}, "sites": [["Sc", "6c", 0, 0, 0.1154], ["Sc", "6c", 0, 0, 0.3688], ["Ni", "6c", 0, 0, 0.251], ["Ru", "3a", 0, 0, 0], ["In", "3b", 0, 0, 0.5]], "relaxed_in": "r²SCAN", "starting_structure": "a calculated one from the Alexandria database"}, "ground_state": {"method": "r²SCAN", "program": "our DFT code", "energy_above_hull_meV_per_atom": 72, "magnetic_order": "ferromagnetic", "kind_of_order_is_decided_in_this_method": false}, "notes_on_the_results": {"notes": ["By Löwdin's projections, In's p orbital along the axis of Vzz holds 1.01 electrons, and the two across it 0.99 each on average. These counts move charge from anions to cations, so they compare only between sites with like neighbours, and to about 0.03 electron. In our tests an imbalance of under 0.2 electron followed the gradient poorly.", "At Sc1, Sc2, Ni and Ru, a coarser mesh of k-points may change the gradient by up to a quarter, or by 0.04 × 10²¹ V/m² where it is small.", "The remaining notes are on the crystal's structure and ground state.", "The magnetic order is undecided, since the lowest states are too close to rank with confidence. DFT often gives a metal weak moments that the real one lacks, so this one's may not be real."]}, "run_times": {"this_property": ["Our DFT code, r²SCAN single point with electric field gradients, 2 runs (8 atoms, spin-polarised): 62 s (1,372 k-points) and 85 s (2,916 k-points) on 16 vCPUs (Intel Xeon).", "Our DFT code, r²SCAN single point (8 atoms, 784 k-points, spin-polarised): 50 s on 16 vCPUs (Intel Xeon).", "Together these used 53 vCPU-minutes."]}}